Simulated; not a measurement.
{"formula": "CuMnS2", "space_group": "Cm", "property": "relaxed structure and formation energy", "method": {"name": "r²SCAN", "program": "dft", "known_error": "On magnetic metals in our tests, it missed measured formation enthalpies by 0.08 eV per atom and volumes by 2% on average. Its competing phases and elements may have used any of our builds. Put on one zero, their energies agreed within 0.13 meV per atom in nine of ten, but about one magnetic run in fifty ended in another state."}, "notes": ["The hull is built from a list of measured and predicted phases of these elements, in the same method. Most of those were relaxed by a learned potential and then loosely by DFT, which in a few left the potential's cell as it was.", "In our tests the cohesive energies of 22 transition metals missed by 0.4 eV per atom on average, and a compound carries its elements' errors in proportion.", "The states at the Fermi level are averaged over about 0.1 eV.", "A label such as Cu1 counts that element's sites, in the structure's order.", "The formation energy is relative to fcc Cu, antiferromagnetic δ-Mn (lower in r²SCAN than its usual form) and orthorhombic S₈.", "Without a U, r²SCAN can turn an insulating sulfide or selenide with moments into a metal, as r²SCAN did GaV₄S₈ in our tests, though most such metals had no gap in HSE06 either.", "r²SCAN can give a metal moments that are too large, or that the real one lacks, and can choose the wrong order."], "values": {"formation_energy_eV_per_atom": -0.616, "energy_above_hull_meV_per_atom": 92, "cohesive_energy_eV_per_atom": 3.87, "band_gap_eV": 0.0, "states_at_fermi_level_per_eV_per_atom": 0.31, "unenhanced_sommerfeld_coefficient_mJ_per_K2_per_mol_of_atoms": 0.74, "density_g_per_cm3": 4.0, "volume_Å3_per_atom": 18.96, "magnetic_order": "antiferromagnetic", "kind_of_order_is_decided_in_this_method": true, "net_moment_μB_per_formula_unit": 0.0, "dimensions_of_bonding": 3, "is_polar": true, "nearest_neighbours_Å": {"Cu–S": 2.23, "Mn–S": 2.27}, "neighbours": {"Cu1": "4 S (1 at 2.27, 1 at 2.33 and 2 at 2.40 Å), 1 Cu at 2.61 Å and 2 Mn at 2.75 Å [CuS₄ tetrahedron, angles 95 to 122°]", "Cu2": "4 S (1 at 2.23, 2 at 2.29 and 1 at 2.32 Å) and 1 Cu at 2.61 Å [CuS₄ tetrahedron, angles 101 to 114°]", "Mn1": "4 S (1 at 2.27, 2 at 2.31 and 1 at 2.32 Å), 2 Cu at 2.75 Å and 2 Mn at 2.98 Å [MnS₄ tetrahedron, angles 101 to 119°]", "Mn2": "5 S (2 at 2.38, 2 at 2.41 and 1 at 2.54 Å) and 2 Mn at 2.98 Å [MnS₅ square pyramid]", "S1": "2 Cu at 2.23 and 2.27 Å and 2 Mn at 2.38 Å", "S2 and S4": "3 Mn at 2.31 to 2.54 Å and 1 Cu at 2.32 to 2.33 Å", "S3": "1 Mn at 2.27 Å and 4 Cu (2 at 2.29 and 2 at 2.40 Å)"}, "lowest_mixture_of_other_formulas": [{"formula": "CuMn2S4", "space_group": "Fd-3m", "share_of_atoms": 0.438, "formation_energy_eV_per_atom": -0.788, "structure_is_by_analogy": true}, {"formula": "Cu3S2", "space_group": "P-42_1m", "share_of_atoms": 0.312, "formation_energy_eV_per_atom": -0.267, "structure_is_by_analogy": true}, {"formula": "MnS", "space_group": "F-43m", "share_of_atoms": 0.25, "formation_energy_eV_per_atom": -1.12, "structure_is_from": "the Materials Project"}], "energy_above_that_mixture_meV_per_atom": 92}, "structure": {"cell": {"a": 14.789, "b": 3.549, "c": 5.836, "beta": 97.87}, "sites": [["Cu", "2a", 0, 0, 0], ["Cu", "2a", 0.0982, 0, 0.4067], ["Mn", "2a", 0.3647, 0, 0.0756], ["Mn", "2a", 0.7016, 0, 0.997], ["S", "2a", 0.1187, 0, 0.7919], ["S", "2a", 0.2389, 0, 0.2725], ["S", "2a", 0.5066, 0, 0.2791], ["S", "2a", 0.8491, 0, 0.8208]], "relaxed_in": "r²SCAN", "before_relaxation": {"source": "a calculated one from the Alexandria database", "space_group": "P1", "cell": {"a": 3.458, "b": 5.895, "c": 7.435, "alpha": 96.22, "beta": 102.67, "gamma": 91.07}, "sites": [["Cu", "1a", 0, 0, 0], ["Cu", "1a", 0.1021, 0.4096, 0.192], ["Mn", "1a", 0.3774, 0.4193, 0.7719], ["Mn", "1a", 0.7308, 0.3485, 0.4687], ["S", "1a", 0.2516, 0.6001, 0.496], ["S", "1a", 0.5959, 0.1275, 0.1994], ["S", "1a", 0.8398, 0.1469, 0.7134], ["S", "1a", 0.9681, 0.6158, 0.9476]]}}, "notes_on_the_results": {"notes": ["DFT reaches this structure both by itself and after a learned potential has taken the relaxation's first steps. No distortion of lower symmetry was looked for, except any that an order of spins or orbitals brings, so the crystal may be unstable against one.", "The crystal's relaxation began in space group P1 with 8 atoms in the primitive cell, and ended within 0.03 Å of the higher symmetry of space group Cm.", "Through its 4 S, Cu1 shares edges with 1 Cu and 2 Mn, and corners with 5 Cu (Cu–S–Cu 95 to 139°) and 3 Mn. Through its 4 S, Cu2 shares an edge with 1 Cu, and corners with 5 Cu (Cu–S–Cu 101 to 139°) and 7 Mn. Through its 4 S, Mn1 shares edges with 2 Cu and 2 Mn, and corners with 3 Cu and 2 Mn (Mn–S–Mn 101°). Through its 5 S, Mn2 shares edges with 4 Mn, and corners with 7 Cu.", "Another structure of this formula, one from OQMD in space group I-42d, lies 78 meV per atom below the crystal. That structure has a formation energy of −0.695 eV per atom and 18.9 Å³ per atom, and is listed with 8 atoms in its primitive cell. On its own mesh of k-points, that structure's gap is zero in r²SCAN (a full calculation may find another magnetic order, and a gap that differs by about 1 eV).", "The MnS in the mixture lies 45 meV per atom below its usual form, which is in space group Fm-3m (COD 9008675)."]}, "run_times": {"relaxation_and_ground_state": ["The learned potential PET-OMat, first guess at the structure, which DFT may not use (8 atoms): 15 s on 4 vCPUs (AMD EPYC).", "r²SCAN single point, 2 runs (8 atoms, 72 k-points, spin-polarised): 34 to 35 s each on 4 vCPUs (Intel Xeon).", "r²SCAN single point, 22 runs (spin-polarised, light settings): from 13 s (8 atoms, 216 k-points) to 72 s (16 atoms, 120 k-points) on 16 vCPUs, summing to 11 min.", "r²SCAN relaxation, 8 runs (spin-polarised): from 19 s (8 atoms, 96 k-points, 6 steps) to 2.5 min (8 atoms, 588 k-points, 6 steps) on 16 vCPUs (Intel Xeon), summing to 14 min.", "r²SCAN single point with band energies (16 atoms, 336 k-points, bands at 448 k-points, spin-polarised): 81 s on 16 vCPUs (AMD EPYC).", "Together these used 7.2 vCPU-hours."]}}